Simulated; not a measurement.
{"formula": "Sr4IrO6", "space_group": "R-3c", "property": "electronic permittivity and Born charges", "method": {"name": "HSE06 perturbation theory, with the ions held, on the structure from r²SCAN, in its magnetic order and averaged over that order's domains", "program": "dft", "known_error": "In our tests of HSE06 on 15 magnetic insulators, beside four in which it gave no value or didn't finish, the electronic permittivity was typically 6% from the measured one, and no crystal's mean error was much over 10%, except in two compounds of Eu, whose values were 20 and 51% too high, but no tested crystal had a moment on a 4d or 5d metal."}, "notes": ["The indices and the reflectance, at normal incidence, hold well below the gap and above the vibrations, and the polarisability is by Clausius and Mossotti's relation. A single permittivity is a mean over directions, and the single index and the reflectance follow from the mean electronic permittivity. The principal indices are listed lowest first, and the birefringence is their spread.", "Tensors have x along a and y in the plane of a and b, and a Born tensor is that of the atom at its site's listed position, with a row for each direction of the field. An element's sites are numbered in the structure's order.", "The structure's stability wasn't tested in HSE06.", "The remaining notes are on the crystal's structure and ground state.", "The ground state's two gaps alone don't show whether spin–orbit coupling has inverted the bands.", "The magnetic orders were compared without spin–orbit coupling, which is strong on Ir, and can change which is lowest.", "r²SCAN can choose the wrong magnetic order, or give one to a crystal that really has none."], "caution": "Some of these results are doubtful; see the notes after them.", "structure": {"cell": {"a": 9.759, "c": 11.85}, "sites": [["Sr", "6a", 0, 0, 0.25], ["Sr", "18e", 0.3659, 0, 0.25], ["Ir", "6b", 0, 0, 0], ["O", "36f", 0.0269, 0.1846, 0.4008]], "relaxed_in": "r²SCAN", "starting_structure": "a measured one from the Crystallography Open Database"}, "values": {"electronic_permittivity": 4.18, "refractive_index": 2.05, "principal_refractive_indices": [2.031, 2.031, 2.072], "birefringence": 0.041, "reflectance_below_the_gap": 0.118, "electronic_polarisability_Å3_per_formula_unit": 20.0, "electronic_permittivity_tensor": [[4.13, 0, 0], [0, 4.13, 0], [0, 0, 4.29]], "born_charges_e": [{"site": "Sr1", "mean": 2.47, "tensor": [[1.7, 0, 0], [0, 1.7, 0], [0, 0, 4.01]]}, {"site": "Sr2", "mean": 2.6, "tensor": [[2.48, 0, 0], [0, 2.96, 0.53], [0, 0.43, 2.36]]}, {"site": "Ir", "mean": 2.97, "tensor": [[3.07, -0.02, 0], [0.02, 3.07, 0], [0, 0, 2.77]]}, {"site": "O", "mean": -2.21, "tensor": [[-1.82, 0.42, -0.33], [0.34, -2.49, 0.7], [-0.3, 0.65, -2.31]]}]}, "ground_state": {"method": "r²SCAN", "program": "dft", "energy_above_hull_meV_per_atom": 0, "magnetic_order": "ferromagnetic", "kind_of_order_is_decided_in_this_method": false}, "notes_on_the_results": {"notes": ["Where the gap without exact exchange is narrow or closed, as it is here, HSE06's electronic permittivity can be far off.", "Spin–orbit coupling may invert the bands, and these values, which leave it out, could then be far off.", "The remaining notes are on the crystal's structure and ground state.", "The magnetic order is undecided, since the lowest states are too close to rank with confidence.", "A distortion to a lower symmetry strains the crystal by up to 0.9% and shifts atoms by up to 0.04 Å, which is averaged out in the structure that is given.", "Without a U, the gap in r²SCAN of a compound with moments on an open d shell can be several times too narrow."]}, "run_times": {"this_property": ["HSE06 single point (22 atoms, 32 k-points, spin-polarised): 3.6 min on 16 vCPUs (AMD EPYC).", "HSE06 DFPT permittivity and Born charges with their ground state (22 atoms, 32 k-points, spin-polarised): 23 min on 16 vCPUs (AMD EPYC).", "Together these used 7.2 vCPU-hours."]}}